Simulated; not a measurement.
{"formula": "V2O5", "space_group": "P2_1/c", "property": "band gap under pressure", "method": {"name": "r²SCAN+rVV10, from cells of slightly less and more volume with the shape and atoms relaxed, at 0 K", "program": "dft", "known_error": "In our tests of r²SCAN on nine mostly stiff crystals without moments, the gap's dE/d ln V was on average 1.0 eV from the measured one and its dE/dP 7 meV per GPa, though a soft crystal's error per GPa can be many times that."}, "notes": ["Its molecules, chains or layers are only weakly bound to one another, so the modulus, and any slope per GPa, is rough.", "The remaining notes are on the crystal's structure and ground state.", "In our tests on thirteen oxides of pentavalent V, the gap in r²SCAN was from 13% narrower than the measured one to 30% wider, and more often wider."], "caution": "Some of these results are doubtful; see the notes after them.", "values": {"gap_slope_with_pressure_meV_per_GPa": null, "gap_slope_with_log_volume_eV": null, "least_direct_gap_slope_with_log_volume_eV": -0.59, "hydrostatic_bulk_modulus_GPa": 17.4}, "measured": ["Measured on V2O5 (Pmmn): bulk modulus 50 GPa."], "structure": {"cell": {"a": 5.078, "b": 5.363, "c": 7.907, "beta": 114.57}, "sites": [["V", "4e", 0.2901, 0.0352, 0.219], ["O", "2a", 0, 0, 0], ["O", "4e", 0.1864, 0.5587, 0.8712], ["O", "4e", 0.4305, 0.1573, 0.7801]], "relaxed_in": "r²SCAN+rVV10", "starting_structure": "a calculated one from the Alexandria database"}, "ground_state": {"method": "r²SCAN+rVV10", "program": "dft", "energy_above_hull_meV_per_atom": 63, "band_gap_eV": 2.45, "magnetic_order": "none"}, "notes_on_the_results": {"notes": ["With 2% less and more volume (steps of 0.02 in ln V), and the shape and atoms relaxed, the pressure changes by +0.38 and −0.31 GPa, which is a bulk modulus of 17.4 GPa. Each 1% of volume changes a by 0.34%, b by 0.29% and c by 0.61%, and the angles too.", "The r²SCAN+rVV10 gap changes by −10 meV when squeezed and by −12 meV when stretched. Those make no single slope, as the top of the valence bands moves to another k-point when squeezed. The squeezed side alone gives a dE/d ln V of 0.50 eV and the stretched side −0.59, and neither counts as a result.", "The least direct gap changes by +12 meV when squeezed and by −12 meV when stretched, so its dE/d ln V is −0.59 eV and its dE/dP is 34.0 meV per GPa.", "A slope of under 1 eV in the volume is within the method's error, so even its sign is unsure.", "The remaining notes are on the crystal's structure and ground state.", "The crystal lies 63 meV per atom above another structure of this formula, one from our own calculations in space group P4/n.", "Another structure of this formula, a measured one (COD 2020756) in space group Pmmn, lies 49 meV per atom below the crystal."]}, "run_times": {"this_property": ["r²SCAN+rVV10 relaxation in a fixed cell, 7 runs (14 atoms, 200 k-points): from 9 s (1 step) to 22 s (4 steps) on 16 vCPUs (AMD EPYC), summing to 1.9 min.", "r²SCAN+rVV10 single point with band energies, 3 runs (14 atoms, bands at 68 k-points): from 8 s to 9 s (both of those: 48 k-points) on 16 vCPUs (AMD EPYC), summing to 26 s.", "Together these used 37 vCPU-minutes."]}}